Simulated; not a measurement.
{"material": "Sr₀.₅Pb₀.₅TiO₃/KNbO₃ on Sr₀.₅Pb₀.₅TiO₃(001)", "family": "junctions of perovskite oxides", "design": {"substrate": "Sr0.5Pb0.5TiO3", "face": "001", "first": "Sr0.5Pb0.5TiO3", "second": "KNbO3"}, "junction": "Sr₀.₅Pb₀.₅TiO₃/KNbO₃ on Sr₀.₅Pb₀.₅TiO₃(001)", "structure": "perovskite", "substrate": "Sr₀.₅Pb₀.₅TiO₃", "face": "(001)", "method": {"program": "dft", "version": "0.2.0 for most permittivities and relaxations of superlattices", "settings": "PAW at 520 eV. Each layer is relaxed in r²SCAN as a strained bulk crystal. Its band edges are those of a dielectric-dependent hybrid, which is PBE0 with its share of exact exchange set once to the inverse of the layer's electronic permittivity in r²SCAN. r²SCAN adds the shifts from a finer k-mesh and from spin–orbit coupling. The potentials at the atoms of an r²SCAN superlattice line up the two layers, whose middles are held while the interfaces relax, and the barriers are the mean of its two interfaces'."}, "check_against_measurements": {"summary": "The barrier for holes was compared with five measured junctions (Schafranek et al., 2011; Treske et al., 2015; Baniecki et al., 2017; Kim et al., 2019; Hoffmann et al., 2026), which are too few for a verdict. Two of the five are photoemission values that their authors think 0.3 and 0.4 eV too small, and two more junctions were left out since laboratories disagree. Its mean error was 0.58 eV in a value, more than the measured values' mean size of 0.34 eV, and 0.43 eV in a change between two junctions, which beats predicting no change (0.73 eV) only through one of the five. Two barriers calculated as 1.1 eV were measured as 0.16 and 0.30 eV, and one calculated as −0.54 eV as 0.15 eV. HSE06, which hadn't been chosen beforehand, did better on the same five, with 0.37 eV in a value and 0.16 eV in a change. The barrier for electrons did worse than predicting no change, with a mean error of 1.2 eV on six junctions, whose values were derived from valence offsets and gaps, or from tunnelling fits that their authors call underestimates (Kim et al., 2017 and 2019; Cho et al., 2021). Alloys and the gaps are unchecked.", "properties": {"barrier for holes": {"bar": "missed, with too few cases, an error in a change of 0.43 eV, against a bar of 0.35 and 0.73 for predicting no change, and an error in a value of 0.58 eV, against a bar of 0.17", "least_change_taken_as_resolved": "0.75 eV"}}, "failed": {"barrier for electrons": "an error in a change of 0.83 eV, against a bar of 0.13 and 0.27 for predicting no change"}}, "warnings": "An alloy is one small ordered cell, the interfaces are undoped, and the atoms don't vibrate. Whether a layer could be grown, or would relax its strain, separate or take another structure, is untested. Each bulk layer keeps a centre of inversion, so a ferroelectric is calculated unpolarised. The superlattice's free planes can polarise. In five junctions with a titanate, barring their moves in the plane changed the r²SCAN line-up by up to 0.05 eV. Relaxed in the DFT code's r²SCAN, eleven alloys' lattice constants lay from 0.1% below to 0.8% above the interpolated ones, so an alloy's strains can be out by that much. Two B cations in equal amounts are in rock-salt order, whose gap may be far from a random alloy's. The layers share an AO plane at one interface and a BO₂ plane at the other, and the barriers are the mean of the two. Those planes leave no charge even where the cations' valences differ, so any electron gas is left out.", "definitions": "The barrier for electrons is the second layer's conduction edge less the first's, and that for holes is the first's valence edge less the second's. Of the four methods, the last is the result, and the only one that the check against measurements speaks of. The substrate only sets the lattice in the plane. Strain is positive under tension, against a lattice that in an alloy is interpolated linearly between calculated ones.", "barriers_from_the_first_layer_into_the_second_eV": {"r²SCAN": {"electrons": -0.527, "holes": 0.706}, "HSE06": {"electrons": -0.743, "holes": 1.004}, "dielectric-dependent hybrid": {"electrons": -0.602, "holes": 1.018}, "that hybrid with spin–orbit coupling": {"electrons": -0.616, "holes": 1.022}}, "calculated_alignment": "staggered (type II)", "layers": [{"material": "Sr₀.₅Pb₀.₅TiO₃", "is_an_ordered_model_of_an_alloy": true, "strains_along_the_cell_vectors_in_the_plane_percent": [0.0, 0.0], "principal_strains_in_the_plane_percent": [0.0, 0.0], "strain_along_the_growth_percent": 0.0, "mean_bonds_A": {"Ti–O": 1.962}, "mean_B_O_B_angles_degrees": {"in the plane": 175.0, "across the plane": 173.2}, "electronic_permittivity_r2scan": 6.53, "share_of_exact_exchange": 0.153, "orbitals_of_the_edges_r2scan": {"valence": {"O 2p": 0.737, "Pb 6s": 0.262}, "conduction": {"Ti 3d": 0.999}}, "gap_eV": {"r²SCAN": 1.815, "HSE06": 2.624, "dielectric-dependent hybrid": 2.596, "that hybrid with spin–orbit coupling": 2.56}, "structure_before_relaxing_A": {"symbols": ["O", "O", "O", "O", "O", "O", "O", "O", "O", "O", "O", "O", "Ti", "Ti", "Ti", "Ti", "Sr", "Pb", "Sr", "Pb"], "cell": [[5.544, 0.0, 0.0], [0.0, 5.544, 0.0], [0.0, 0.0, 7.84]], "positions": [[1.2474, 1.5246, -0.19601], [4.0194, 1.2474, 0.19601], [1.5246, 4.2966, -0.19601], [4.2966, 4.0194, 0.19601], [0.277186, 0.0, 1.96], [2.494814, 2.772, 1.96], [1.2474, 1.5246, 4.11601], [4.0194, 1.2474, 3.72399], [1.5246, 4.2966, 4.11601], [4.2966, 4.0194, 3.72399], [-0.277186, 0.0, 5.88], [3.049186, 2.772, 5.88], [0.0, 0.0, 0.0], [2.772, 2.772, 0.0], [0.0, 0.0, 3.92], [2.772, 2.772, 3.92], [2.772, 0.0, 1.96], [0.0, 2.772, 1.96], [2.772, 0.0, 5.88], [0.0, 2.772, 5.88]]}, "structure_after_relaxing_A": {"symbols": ["O", "O", "O", "O", "O", "O", "O", "O", "O", "O", "O", "O", "Ti", "Ti", "Ti", "Ti", "Sr", "Pb", "Sr", "Pb"], "cell": [[5.544, 0.0, 0.0], [0.0, 5.544, 0.0], [0.0, 0.0, 7.840378]], "positions": [[1.400156, 1.372017, 7.755066], [4.14113, 1.369316, 0.080047], [1.40287, 4.174684, 7.760331], [4.143844, 4.171983, 0.085312], [0.116346, 0.003936, 1.960094], [2.656643, 2.768425, 1.960094], [1.400156, 1.372017, 4.005501], [4.14113, 1.369316, 3.840142], [1.40287, 4.174684, 4.000236], [4.143844, 4.171983, 3.834877], [5.427654, -0.003936, 5.880283], [2.887357, 2.775575, 5.880283], [-0.0, -0.0, -0.0], [2.772, 2.772, -0.0], [-0.0, -0.0, 3.920189], [2.772, 2.772, 3.920189], [2.771118, -7.6e-05, 1.960094], [-0.005456, 2.771498, 1.960094], [2.772882, 7.6e-05, 5.880283], [0.005456, 2.772502, 5.880283]]}}, {"material": "KNbO₃", "is_an_ordered_model_of_an_alloy": false, "strains_along_the_cell_vectors_in_the_plane_percent": [-1.91, -1.91], "principal_strains_in_the_plane_percent": [-1.91, -1.91], "strain_along_the_growth_percent": 0.76, "mean_bonds_A": {"Nb–O": 1.978}, "mean_B_O_B_angles_degrees": {"in the plane": 179.8, "across the plane": 179.9}, "electronic_permittivity_r2scan": 5.64, "share_of_exact_exchange": 0.177, "orbitals_of_the_edges_r2scan": {"valence": {"O 2p": 1.0}, "conduction": {"Nb 4d": 1.0}}, "gap_eV": {"r²SCAN": 1.994, "HSE06": 2.885, "dielectric-dependent hybrid": 3.011, "that hybrid with spin–orbit coupling": 2.966}, "structure_before_relaxing_A": {"symbols": ["O", "O", "O", "O", "O", "O", "O", "O", "O", "O", "O", "O", "Nb", "Nb", "Nb", "Nb", "K", "K", "K", "K"], "cell": [[5.544, 0.0, 0.0], [0.0, 5.544, 0.0], [0.0, 0.0, 8.085052]], "positions": [[1.2474, 1.5246, -0.202155], [4.0194, 1.2474, 0.202155], [1.5246, 4.2966, -0.202155], [4.2966, 4.0194, 0.202155], [0.277161, 0.0, 2.021263], [2.494839, 2.772, 2.021263], [1.2474, 1.5246, 4.244681], [4.0194, 1.2474, 3.840371], [1.5246, 4.2966, 4.244681], [4.2966, 4.0194, 3.840371], [-0.277161, 0.0, 6.063789], [3.049161, 2.772, 6.063789], [0.0, 0.0, 0.0], [2.772, 2.772, 0.0], [0.0, 0.0, 4.042526], [2.772, 2.772, 4.042526], [2.772, 0.0, 2.021263], [0.0, 2.772, 2.021263], [2.772, 0.0, 6.063789], [0.0, 2.772, 6.063789]]}, "structure_after_relaxing_A": {"symbols": ["O", "O", "O", "O", "O", "O", "O", "O", "O", "O", "O", "O", "Nb", "Nb", "Nb", "Nb", "K", "K", "K", "K"], "cell": [[5.544, 0.0, 0.0], [0.0, 5.544, 0.0], [0.0, 0.0, 8.052885]], "positions": [[1.384137, 1.387855, 8.051945], [4.156137, 1.384145, 0.000939], [1.387863, 4.159855, 8.051945], [4.159863, 4.156145, 0.000939], [0.001014, 0.000207, 2.013221], [2.770986, 2.772207, 2.013221], [1.384137, 1.387855, 4.027382], [4.156137, 1.384145, 4.025503], [1.387863, 4.159855, 4.027382], [4.159863, 4.156145, 4.025503], [5.542986, -0.000207, 6.039664], [2.773014, 2.771793, 6.039664], [0.0, 0.0, 0.0], [2.772, 2.772, 0.0], [0.0, 0.0, 4.026442], [2.772, 2.772, 4.026442], [2.77199, 6e-05, 2.013221], [1e-05, 2.77206, 2.013221], [2.77201, -6e-05, 6.039664], [-1e-05, 2.77194, 6.039664]]}}], "superlattice": {"thicknesses_A": {"KNbO₃": 22.1, "Sr₀.₅Pb₀.₅TiO₃": 25.5}, "atoms_held": [1, 3, 6, 8, 11, 14, 17, 20, 23, 26, 29, 31, 34, 36, 39, 42, 45, 48, 51, 53, 56, 59, 63, 66, 70, 73, 76, 79, 82, 85, 89, 92, 95, 98, 102, 105, 108, 111, 115, 118], "structure_before_relaxing_A": {"symbols": ["O", "O", "O", "O", "O", "O", "O", "O", "O", "O", "O", "O", "O", "O", "O", "O", "O", "O", "O", "O", "O", "O", "O", "O", "O", "O", "O", "O", "O", "O", "O", "O", "O", "Nb", "Nb", "Nb", "Nb", "Nb", "Nb", "Nb", "Nb", "Nb", "Nb", "Nb", "K", "K", "K", "K", "K", "K", "K", "K", "K", "K", "K", "O", "O", "O", "O", "O", "O", "O", "O", "O", "O", "O", "O", "O", "O", "O", "O", "O", "O", "O", "O", "O", "O", "O", "O", "O", "O", "O", "O", "O", "O", "O", "O", "O", "O", "O", "O", "O", "O", "O", "Ti", "Ti", "Ti", "Ti", "Ti", "Ti", "Ti", "Ti", "Ti", "Ti", "Ti", "Ti", "Ti", "Sr", "Sr", "Sr", "Pb", "Pb", "Pb", "Sr", "Sr", "Sr", "Sr", "Pb", "Pb", "Pb"], "cell": [[5.544, 0.0, 0.0], [0.0, 5.544, 0.0], [0.0, 0.0, 47.626662]], "positions": [[1.384137, 1.387855, 47.625722], [1.384137, 1.387855, 8.051945], [1.384137, 1.387855, 16.10483], [4.156137, 1.384145, 8.053824], [4.156137, 1.384145, 16.106709], [1.387863, 4.159855, 47.625722], [1.387863, 4.159855, 8.051945], [1.387863, 4.159855, 16.10483], [4.159863, 4.156145, 8.053824], [4.159863, 4.156145, 16.106709], [0.001014, 0.000207, 2.013221], [0.001014, 0.000207, 10.066106], [0.001014, 0.000207, 18.118991], [2.770986, 2.772207, 2.013221], [2.770986, 2.772207, 10.066106], [2.770986, 2.772207, 18.118991], [1.384137, 1.387855, 4.027382], [1.384137, 1.387855, 12.080267], [1.384137, 1.387855, 20.133152], [4.156137, 1.384145, 4.025503], [4.156137, 1.384145, 12.078388], [4.156137, 1.384145, 20.131273], [1.387863, 4.159855, 4.027382], [1.387863, 4.159855, 12.080267], [1.387863, 4.159855, 20.133152], [4.159863, 4.156145, 4.025503], [4.159863, 4.156145, 12.078388], [4.159863, 4.156145, 20.131273], [5.542986, 5.543793, 6.039664], [5.542986, 5.543793, 14.092549], [2.773014, 2.771793, 6.039664], [2.773014, 2.771793, 14.092549], [2.773014, 2.771793, 22.145434], [-0.0, -0.0, 0.0], [-0.0, -0.0, 8.052885], [-0.0, -0.0, 16.10577], [2.772, 2.772, 8.052885], [2.772, 2.772, 16.10577], [-0.0, -0.0, 4.026442], [-0.0, -0.0, 12.079327], [-0.0, -0.0, 20.132212], [2.772, 2.772, 4.026442], [2.772, 2.772, 12.079327], [2.772, 2.772, 20.132212], [2.77199, 6e-05, 2.013221], [2.77199, 6e-05, 10.066106], [2.77199, 6e-05, 18.118991], [1e-05, 2.77206, 2.013221], [1e-05, 2.77206, 10.066106], [1e-05, 2.77206, 18.118991], [2.77201, 5.54394, 6.039664], [2.77201, 5.54394, 14.092549], [5.54399, 2.77194, 6.039664], [5.54399, 2.77194, 14.092549], [5.54399, 2.77194, 22.145434], [1.400156, 1.372017, 24.020216], [1.400156, 1.372017, 31.860594], [1.400156, 1.372017, 39.700972], [4.14113, 1.369316, 24.185575], [4.14113, 1.369316, 32.025953], [4.14113, 1.369316, 39.866331], [4.14113, 1.369316, 0.080047], [1.40287, 4.174684, 24.025481], [1.40287, 4.174684, 31.865859], [1.40287, 4.174684, 39.706237], [4.143844, 4.171983, 24.19084], [4.143844, 4.171983, 32.031218], [4.143844, 4.171983, 39.871596], [4.143844, 4.171983, 0.085312], [0.116346, 0.003936, 26.065622], [0.116346, 0.003936, 33.906], [0.116346, 0.003936, 41.746378], [2.656643, 2.768425, 26.065622], [2.656643, 2.768425, 33.906], [2.656643, 2.768425, 41.746378], [1.400156, 1.372017, 28.111029], [1.400156, 1.372017, 35.951407], [1.400156, 1.372017, 43.791785], [4.14113, 1.369316, 27.94567], [4.14113, 1.369316, 35.786048], [4.14113, 1.369316, 43.626426], [1.40287, 4.174684, 28.105764], [1.40287, 4.174684, 35.946142], [1.40287, 4.174684, 43.78652], [4.143844, 4.171983, 27.940405], [4.143844, 4.171983, 35.780783], [4.143844, 4.171983, 43.621161], [5.427654, 5.540064, 22.145433], [5.427654, 5.540064, 29.985811], [5.427654, 5.540064, 37.826189], [5.427654, 5.540064, 45.666567], [2.887357, 2.775575, 29.985811], [2.887357, 2.775575, 37.826189], [2.887357, 2.775575, 45.666567], [-0.0, -0.0, 24.105528], [-0.0, -0.0, 31.945906], [-0.0, -0.0, 39.786284], [2.772, 2.772, 24.105528], [2.772, 2.772, 31.945906], [2.772, 2.772, 39.786284], [2.772, 2.772, 0.0], [-0.0, -0.0, 28.025717], [-0.0, -0.0, 35.866095], [-0.0, -0.0, 43.706473], [2.772, 2.772, 28.025717], [2.772, 2.772, 35.866095], [2.772, 2.772, 43.706473], [2.771118, 5.543924, 26.065622], [2.771118, 5.543924, 33.906], [2.771118, 5.543924, 41.746378], [5.538544, 2.771498, 26.065622], [5.538544, 2.771498, 33.906], [5.538544, 2.771498, 41.746378], [2.772882, 7.6e-05, 22.145433], [2.772882, 7.6e-05, 29.985811], [2.772882, 7.6e-05, 37.826189], [2.772882, 7.6e-05, 45.666567], [0.005456, 2.772502, 29.985811], [0.005456, 2.772502, 37.826189], [0.005456, 2.772502, 45.666567]]}, "structure_after_relaxing_A": {"symbols": ["O", "O", "O", "O", "O", "O", "O", "O", "O", "O", "O", "O", "O", "O", "O", "O", "O", "O", "O", "O", "O", "O", "O", "O", "O", "O", "O", "O", "O", "O", "O", "O", "O", "Nb", "Nb", "Nb", "Nb", "Nb", "Nb", "Nb", "Nb", "Nb", "Nb", "Nb", "K", "K", "K", "K", "K", "K", "K", "K", "K", "K", "K", "O", "O", "O", "O", "O", "O", "O", "O", "O", "O", "O", "O", "O", "O", "O", "O", "O", "O", "O", "O", "O", "O", "O", "O", "O", "O", "O", "O", "O", "O", "O", "O", "O", "O", "O", "O", "O", "O", "O", "Ti", "Ti", "Ti", "Ti", "Ti", "Ti", "Ti", "Ti", "Ti", "Ti", "Ti", "Ti", "Ti", "Sr", "Sr", "Sr", "Pb", "Pb", "Pb", "Sr", "Sr", "Sr", "Sr", "Pb", "Pb", "Pb"], "cell": [[5.544, 0.0, 0.0], [0.0, 5.544, 0.0], [0.0, 0.0, 47.626662]], "positions": [[1.444236, 1.36735, 47.577412], [1.384137, 1.387855, 8.051945], [1.412215, 1.377484, 16.104078], [4.156137, 1.384145, 8.053824], [4.188621, 1.39762, 16.104244], [1.446186, 4.158577, 47.581319], [1.387863, 4.159855, 8.051945], [1.422809, 4.178746, 16.101897], [4.159863, 4.156145, 8.053824], [4.194848, 4.141941, 16.107117], [0.023662, 5.542078, 2.022482], [0.001014, 0.000207, 10.066106], [0.005429, -0.001808, 18.119447], [2.768455, 2.771527, 2.026353], [2.770986, 2.772207, 10.066106], [2.771339, 2.769357, 18.112479], [1.415005, 1.368816, 4.036062], [1.384137, 1.387855, 12.080267], [1.460688, 1.291738, 20.175854], [4.192848, 1.3974, 4.027005], [4.156137, 1.384145, 12.078388], [4.183969, 1.417834, 20.134857], [1.413677, 4.173767, 4.037436], [1.387863, 4.159855, 12.080267], [1.293798, 4.070554, 20.140026], [4.191793, 4.147494, 4.026915], [4.159863, 4.156145, 12.078388], [4.040858, 4.257875, 20.156872], [0.002547, 0.000115, 6.04254], [5.542986, 5.543793, 14.092549], [2.779594, 2.771862, 6.048548], [2.773014, 2.771793, 14.092549], [2.788103, 2.762907, 22.096909], [5.490263, 0.020593, 0.079481], [0.0, 0.0, 8.052885], [5.492144, 5.540504, 16.099812], [2.772, 2.772, 8.052885], [2.719312, 2.769489, 16.111033], [5.481876, 0.001688, 4.071201], [0.0, 0.0, 12.079327], [0.04214, 5.555713, 20.132409], [2.706293, 2.773583, 3.996372], [2.772, 2.772, 12.079327], [2.812708, 2.793873, 20.148417], [2.753225, 0.002157, 2.010235], [2.77199, 6e-05, 10.066106], [2.770824, 5.549758, 18.100428], [5.513959, 2.777784, 2.001623], [1e-05, 2.77206, 10.066106], [5.53983, 2.769583, 18.110965], [2.759599, 0.000301, 6.047287], [2.77201, 5.54394, 14.092549], [5.533121, 2.77252, 6.046835], [5.54399, 2.77194, 14.092549], [0.009809, 2.792586, 22.206662], [1.420613, 1.317023, 24.073747], [1.400156, 1.372017, 31.860594], [1.432567, 1.36237, 39.722655], [4.130121, 1.307461, 24.124211], [4.14113, 1.369316, 32.025953], [4.162656, 1.3406, 39.839879], [4.171427, 1.382047, 47.606629], [1.428573, 4.152355, 24.093766], [1.40287, 4.174684, 31.865859], [1.461995, 4.185558, 39.71943], [4.139892, 4.134915, 24.154019], [4.143844, 4.171983, 32.031218], [4.208086, 4.135784, 39.843948], [4.185796, 4.137836, 47.602], [0.064747, 5.465821, 26.064326], [0.116346, 0.003936, 33.906], [0.083718, 5.503732, 41.743995], [2.719643, 2.727065, 26.062906], [2.656643, 2.768425, 33.906], [2.815748, 2.767276, 41.742566], [1.410864, 1.321389, 28.09434], [1.400156, 1.372017, 35.951407], [1.416225, 1.379664, 43.730145], [4.12776, 1.313267, 27.988145], [4.14113, 1.369316, 35.786048], [4.144037, 1.305922, 43.674813], [1.405294, 4.127547, 28.078449], [1.40287, 4.174684, 35.946142], [1.502013, 4.215516, 43.731403], [4.156117, 4.11735, 27.953396], [4.143844, 4.171983, 35.780783], [4.251977, 4.097374, 43.674201], [5.518456, 5.52758, 22.1014], [5.443432, 5.469049, 29.984737], [5.427654, 5.540064, 37.826189], [-0.000208, 5.506391, 45.658737], [2.873832, 2.772259, 29.988318], [2.887357, 2.775575, 37.826189], [2.885438, 2.765983, 45.663786], [0.011709, 0.111835, 24.109665], [0.0, 0.0, 31.945906], [5.478288, 0.022809, 39.781991], [2.76693, 2.856643, 24.13685], [2.772, 2.772, 31.945906], [2.691553, 2.785895, 39.784762], [2.685904, 2.788985, 0.066571], [-0.005869, 0.112302, 28.029416], [0.0, 0.0, 35.866095], [5.486505, 0.033947, 43.683281], [2.775029, 2.844657, 28.032684], [2.772, 2.772, 35.866095], [2.658641, 2.790483, 43.727654], [2.768774, 0.070147, 26.067333], [2.771118, 5.543924, 33.906], [2.707244, 0.022205, 41.738998], [-0.011125, 2.96533, 26.030452], [5.538544, 2.771498, 33.906], [5.354083, 2.84194, 41.73845], [2.7995, 0.029356, 22.24546], [2.772981, 0.040016, 29.991696], [2.772882, 7.6e-05, 37.826189], [2.715727, 0.024332, 45.662116], [0.005036, 2.887319, 29.982367], [0.005456, 2.772502, 37.826189], [5.370885, 2.836917, 45.630862]]}}, "run_times": ["r²SCAN relaxation of a strained layer in the DFT code, 4 runs (20 atoms): 24 to 101 s each on 16 vCPUs (Intel Xeon).", "r²SCAN bands and permittivity of a strained layer in the DFT code, 2 runs (20 atoms): 81 to 122 s each on 16 vCPUs (Intel Xeon).", "r²SCAN, HSE06, dielectric-dependent hybrid and spin–orbit levels of a strained layer in the DFT code, 2 runs (20 atoms): 123 to 173 s each on 16 vCPUs (AMD EPYC, Intel Xeon).", "r²SCAN relaxation of the superlattice (120 atoms): 454 s on 16 vCPUs (Intel Xeon).", "r²SCAN relaxation of the superlattice (120 atoms): 410 s on 16 vCPUs (Intel Xeon)."]}